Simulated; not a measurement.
{"step": "H2O* → OH* + H*", "face": "Pt(111)", "about": "Part of a network of reactions for the thermal atomic layer deposition of Pt on itself. The slab was cut from the crystal at rev-vdW-DF2's lattice (a = 3.954 Å), and is 6.8 Å thick, with its lowest 50% of atoms held. In rev-vdW-DF2's tests of this slab with Cl, CO and an adatom, a finer k-mesh than the energies' moved an energy of adsorption by up to 0.02 eV (1.5%), a wider cell (where the site was the same) by 0.03 eV (1.7%), and more held layers by 0.04 eV (2.7%), where the percentages are of those energies' mean size.", "method": "Plane-wave PAW DFT in our DFT code. rev-vdW-DF2 made the structures and vibrations, from starts that learned potentials proposed, and r²SCAN+rVV10, optB88-vdW and RPBE are single points on those structures. optB88-vdW is close kin to rev-vdW-DF2, so their agreement shows little, and RPBE has no dispersion, so it binds large fragments too weakly. A star marks what is adsorbed. Each fragment is alone in its cell on a clean face, where a film that grows is crowded and rough. Energies are electronic, with no zero-point energy unless they say so. The slab is Pt76, with its lowest 38 atoms held, in a cell of 1.29 nm² by 22.5 Å, with a dipole correction. Its k-mesh is 2×2 shifted for structures and 3×3 shifted for energies, which are extrapolated from a Gaussian smearing of 0.2 eV. Each energy had a search for lower electronic states. rev-vdW-DF2's also tested for a magnet, and the other methods have spin only where it found one. Wavenumbers are with the slab held still, so by the reduced mass the stretch of a bond to one of its atoms is too low, by up to about half where that atom is much the lighter. Reactants and products are each at their lowest found, and apart, from runs that aren't among those timed here. Free molecules and solids were relaxed in rev-vdW-DF2 too, in cells and meshes of their own, and each method has one cutoff for them and the slab. Atoms count as bonded within 1.22 times the sum of their covalent radii plus 0.1 Å, and hollows of different stacking aren't told apart.", "search": "The learned potential PET-MAD began 18 scans and 40 guesses with the bonds half made, and refined the lowest, which it also tried at 24 other places. Another learned potential climbed from 32 copies of the lowest tops. DFT tried 1 of the lowest paths, and a lower one may exist. Moves between sites and conformers are taken to be faster than the step. One calculator jumped between all these structures, which is the likely cause of any warning on its trajectory's energy.", "known_errors": ["Against 15 barriers of small molecules on Ru, Rh, Ir and NiAl, derived from measurements (three are those of functionals that match molecular beams, one of them RPBE), the mean absolute error was 0.41 eV (46% of the mean size) in rev-vdW-DF2, 0.50 (55%) in r²SCAN+rVV10, 0.35 (39%) in optB88-vdW and 0.16 (18%) in RPBE. On average rev-vdW-DF2 put the 7 from the gas 0.56 eV (77%) too low, the 5 splittings on the surface 0.29 eV (31%) too low and the 3 recombinations 0.28 eV (22%) too high. In rev-vdW-DF2, 29 differences between them of over 0.2 eV (0.87 on average) were 58% off, and 86% had the right sign. So rev-vdW-DF2 missed our pass mark (0.2 eV and 25%, with differences under 50% off and 85% right in sign). RPBE met it. Trends between faces are barely tested. No measured case had a halogen, a precursor or a large ligand, or was on Mo or a silicide.", "A random 162 steps were searched again on PET-MAD alone, about three times as hard and from another seed. In rev-vdW-DF2 its top was over 0.1 eV lower (about 14% of a typical barrier) in 24, and that much higher in 11. Only 10 of the lower ones were converged saddles that lead to the products, and those were at most 0.5 eV lower.", "As a test of the program alone, VASP made r²SCAN+rVV10 single points on the same structures for 1099 steps of smaller fragments without spin. Its barriers differed from our DFT code's by a mean 0.004 eV (0.6% of their mean size), and by at most 0.03."], "outcome": "The top is a saddle that was converged on DFT's forces, with a negative curvature along its mode. DFT relaxations from its two sides gave the structures before and after it. Those could stop at 0.05 eV/Å, so either may be a shelf and no true minimum.", "top_above_the_reactants_eV": {"rev-vdW-DF2": 0.89, "r²SCAN+rVV10": 0.9, "optB88-vdW": 0.91, "RPBE": 1.0, "range": "0.11 eV, 12% of their mean size (0.02 eV without RPBE)"}, "top_above_the_free_molecule_eV": {"rev-vdW-DF2": 0.49, "r²SCAN+rVV10": 0.35, "optB88-vdW": 0.5, "RPBE": 1.01, "range": "0.66 eV, 112% of their mean size (0.15 eV without RPBE)", "signs": "agree"}, "reaction_energy_eV": {"rev-vdW-DF2": 0.59, "r²SCAN+rVV10": 0.45, "optB88-vdW": 0.66, "RPBE": 0.82, "range": "0.37 eV, 59% of their mean size (0.21 eV without RPBE)", "signs": "agree"}, "rates": {"about": "By transition-state theory, at kT/h over the highest in free energy of the top and the two sides, with no tunnelling, diffusion or count of equivalent paths. Where two fragments meet, a constant is per site, and is to be multiplied by both coverages. The adsorbate's atoms vibrate harmonically on a rigid slab, with imaginary modes and those under 50 cm⁻¹ raised to that, which understates the entropy of what is loosely bound.", "°C": [200, 300, 400], "forward": {"rev-vdW-DF2_zero_point_change_to_the_top_eV": -0.14, "rev-vdW-DF2_prefactor_over_the_top_at_300_°C_per_s": "2.7e+11", "log10_rate_constant_per_s": {"rev-vdW-DF2": [3.5, 4.9, 5.8], "r²SCAN+rVV10": [3.4, 4.8, 5.8], "optB88-vdW": [3.3, 4.7, 5.7], "RPBE": [2.4, 3.9, 5.0], "range": [1.1, 1.0, 0.8], "range_without_RPBE": [0.2, 0.2, 0.1]}}, "backward": {"rev-vdW-DF2_zero_point_change_to_the_top_eV": 0.0, "rev-vdW-DF2_prefactor_over_the_top_at_300_°C_per_s": "1.2e+13", "log10_rate_constant_per_s": {"rev-vdW-DF2": [9.9, 10.5, 10.9], "r²SCAN+rVV10": [8.3, 9.2, 9.8], "optB88-vdW": [10.4, 10.9, 11.3], "RPBE": [11.2, 11.5, 11.8], "range": [2.9, 2.3, 2.0], "range_without_RPBE": [2.1, 1.7, 1.5]}}, "from_the_gas": {"about": "Of an ideal gas that is trapped at every collision, and then either leaves or takes this step, on 15 sites a nm².", "collisions_per_site_and_s_at_10_Pa": [19000.0, 17000.0, 16000.0], "log10_chance_per_collision": {"rev-vdW-DF2": [-7.5, -6.6, -6.0], "r²SCAN+rVV10": [-6.0, -5.5, -5.0], "optB88-vdW": [-7.6, -6.8, -6.1], "RPBE": [-13.0, -11.2, -9.9], "range": [7.0, 5.7, 4.9], "range_without_RPBE": [1.6, 1.3, 1.1]}}}, "in_rev-vdW-DF2": {"apart": {"H2O*": "O to 1 Pt", "H*": "H to 3 Pt", "OH*": "O to 2 Pt"}, "along_the_path": {"before": {"eV_against_the_top_on_the_structures_mesh": -0.92, "parting_O1–H3_Å": 0.98, "bonded": "no bond to the slab"}, "top": {"eV_against_the_top_on_the_structures_mesh": 0.0, "parting_O1–H3_Å": 1.67, "bonded": "O to 1 Pt; H to 1 Pt"}, "after": {"eV_against_the_top_on_the_structures_mesh": -0.19, "parting_O1–H3_Å": 3.02, "bonded": "O to 1 Pt; H to 1 Pt"}}, "at_the_top": {"bonds_to_the_slab_Å": {"O1–Pt(s)": [2.05], "H3–Pt(s)": [1.63]}, "own_bonds_Å": {"O1–H2": 0.98}, "bader_charge_e": -0.16, "bader_charges_e": {"O1": -0.89, "H2": 0.54, "H3": 0.19}, "work_function_eV": {"clean": 5.95, "with_it": 5.89}, "d_band_centre_of_the_bonded_atoms_when_clean_eV": -2.18, "largest_move_of_a_slab_atom_Å": 0.12, "wavenumbers_cm-1": "410i 119 278 348 458 667 857 1580 3587", "structure_Å": "O1 0.00 0.00 2.09; H2 -0.40 0.83 2.41; H3 -1.28 -0.91 1.52; Pt(s) 0.38 0.29 0.09; Pt(s) -1.91 -1.39 0.10"}}, "notes": ["No barrier was sought between the gas and its adsorbed state."], "run_times": ["a search for a fragment's poses with the learned potential PET-MAD (79 atoms): 161 s on 16 vCPUs (Intel Xeon).", "a search for a step's saddles with the learned potential PET-MAD (79 atoms): 858 s on 16 vCPUs (Intel Xeon).", "rev-vdW-DF2 search for a saddle and its ends in our DFT code, with the learned potential PET-MAD choosing the steps (79 atoms): 571 s on 16 vCPUs (AMD EPYC).", "rev-vdW-DF2 relaxation of a slab in our DFT code (76 atoms): 85 s on 16 vCPUs (Intel Xeon).", "rev-vdW-DF2 single point on a slab in our DFT code, with a search for lower electronic states, 3 runs (76 to 79 atoms): 46 to 482 s each on 16 vCPUs (AMD EPYC, Intel Xeon).", "r²SCAN+rVV10 single point on a slab in our DFT code, with a search for lower electronic states, 2 runs (76 to 79 atoms): 208 to 659 s each on 16 vCPUs (AMD EPYC, Intel Xeon).", "optB88-vdW single point on a slab in our DFT code, with a search for lower electronic states, 2 runs (76 to 79 atoms): 71 to 209 s each on 16 vCPUs (AMD EPYC, Intel Xeon).", "RPBE single point on a slab in our DFT code, with a search for lower electronic states, 2 runs (76 to 79 atoms): 78 to 88 s each on 16 vCPUs (AMD EPYC).", "searches for saddles and their ends with a learned potential, and not DFT (79 atoms): 20 s on one shared H100.", "rev-vdW-DF2 force constants of an adsorbate by finite differences in our DFT code (79 atoms): 486 s on 16 vCPUs (AMD EPYC)."]}